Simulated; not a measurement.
{"formula": "Mg4In7Sn", "space_group": "P-1", "property": "orbital make-up of the electronic states", "method": {"name": "r²SCAN, with Löwdin's projections of the states", "program": "our DFT code", "known_error": "In our tests on 61 crystals, our DFT code and VASP agreed within 0.05 eV on a centre and 1 point on a share nine times in ten, but another choice of orbitals often changes a share by 10 to 60% of itself, and typically moves a centre by 0.1 eV, or by 0.3 for an early metal's d and 0.7 for a metal's p."}, "notes": ["Our DFT code projects the states on free atoms' orbitals, made orthogonal by Löwdin's method, and our own script averages over energy, so counts and shares are approximate.", "A shell's centre is the mean energy of the middle 80% of its filled states, over all its element's atoms, and its marks are the means around their 10% and 90% points. Its count includes its share of the bonds, so a formally empty shell has one too.", "Energies are from the Fermi level, and states are counted down to −17 eV. A shell may have gaps between its marks, so its centre is a mean and needn't be a level. Weight in a distant band can pull a mark far out, and the centre too.", "Densities of states are of both spins, and are converged to about 5%, except beside narrow peaks and in dips. Those at the Fermi level are averaged over about 0.1 eV, so beside a steep edge they take in its tail.", "The rest of the states lies in shells that aren't named, such as most elements' outer s, or in no orbital, as between the atoms. Most metals' empty p shells aren't projected on, so their neighbours' counts and shares take in part of that weight.", "These states are calculated without spin–orbit coupling, which would split In 5p and Sn 5p.", "The remaining notes are on the crystal's structure and ground state.", "The crystal's structure is within 0.1 Å of space group C2/m."], "structure": {"cell": {"a": 4.458, "b": 5.594, "c": 12.868, "alpha": 81.42, "beta": 80.2, "gamma": 66.47}, "sites": [["Mg", "2i", 0.3379, 0.6568, 0.6678], ["Mg", "2i", 0.3395, 0.4046, 0.9173], ["In", "1a", 0, 0, 0], ["In", "2i", 0.0062, 0.2369, 0.7541], ["In", "2i", 0.3221, 0.1906, 0.1629], ["In", "2i", 0.331, 0.9256, 0.4118], ["Sn", "1g", 0, 0.5, 0.5]], "relaxed_in": "r²SCAN", "starting_structure": "a calculated one from the Alexandria database"}, "values": {"filled_shells": {"In 5s": {"electrons_per_atom": 1.4, "centre_eV": -5.02, "lower_mark_eV": -8.6, "upper_mark_eV": -1.1}, "In 5p": {"electrons_per_atom": 2.3, "centre_eV": -3.36, "lower_mark_eV": -7.6, "upper_mark_eV": -0.6}, "Sn 5s": {"electrons_per_atom": 1.6, "centre_eV": -6.66, "lower_mark_eV": -9.6, "upper_mark_eV": -1.6}, "Sn 5p": {"electrons_per_atom": 2.7, "centre_eV": -3.23, "lower_mark_eV": -7.0, "upper_mark_eV": -0.7}}, "states_at_the_fermi_level_per_eV_per_atom": 0.38, "mean_states_per_eV_per_atom_in_ranges_from_the_fermi_level": {"−1.5 to 0 eV": 0.39, "−0.3 to 0 eV": 0.38, "0 to 0.3 eV": 0.4, "0 to 1.5 eV": 0.43}, "shares_at_the_fermi_level_percent": {"In 5p": 52, "In 5s": 20, "Sn 5p": 9, "Sn 5s": 2, "the rest": 18}, "states_at_the_fermi_level_per_eV_per_atom_of_its_element": {"In 5s": 0.13, "In 5p": 0.34, "Sn 5s": 0.11, "Sn 5p": 0.39}}, "ground_state": {"method": "r²SCAN", "program": "our DFT code", "energy_above_hull_meV_per_atom": 62, "magnetic_order": "none"}, "notes_on_the_results": {"notes": ["Within 1.5 eV of the Fermi level the density of states, per eV and atom and averaged over about 0.1 eV, is highest (0.47) at +1.15 eV. Within 1.5 eV of the Fermi level it is lowest (0.36) at −1.35 eV."]}, "run_times": {"this_property": ["Our DFT code, r²SCAN single point with density of states (12 atoms, 189 k-points, 1,248-point k-mesh for the density of states): 76 s on 16 vCPUs (AMD EPYC)."]}}